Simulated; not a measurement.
{"formula": "SrSe", "space_group": "Fm-3m", "property": "an insulator's gap by GW with its levels iterated, and r²SCAN's screening held", "method": {"name": "evGW₀, starting from the crystal as relaxed in r²SCAN+rVV10", "program": "VASP 6.6.1; our DFT code", "as_run": ["evGW₀, by VASP on top of our DFT code's G₀W₀, on the structure that r²SCAN+rVV10 relaxed in our DFT code, without spin–orbit coupling or phonons. The levels in G are iterated, while the orbitals and the screening stay r²SCAN's."], "by_quantity": ["band gap, least direct gap: evGW₀"], "in_general": "The quasiparticle levels are put back into the Green's function until they reproduce themselves, while the orbitals and the screening stay r²SCAN's. That suits s and p semiconductors, and fails where r²SCAN's bands are poor. Spin–orbit coupling and phonons are left out. On nine simple solids it missed measured gaps, with phonons' effect removed, by 0.1 eV on average and 0.4 at worst. Our DFT code calculates the first step and VASP the further cycles. Our own scripts extrapolate the first step in plane waves and k-points, add the cycles' change, and interpolate onto denser bands."}, "notes": ["evGW₀, by VASP on top of our DFT code's G₀W₀, on the structure that r²SCAN+rVV10 relaxed in our DFT code, without spin–orbit coupling or phonons. The levels in G are iterated, while the orbitals and the screening stay r²SCAN's.", "Convergence: the first step is our DFT code's, extrapolated in its k-mesh and basis. What the cycles add to it is VASP's, on 27 k-points with the screening cut off at 100 eV. The numerical error is about ±0.08 eV, its largest part from the first step's extrapolations."], "values": {"band_gap_by_evGW₀_in_eV": 4.21, "least_direct_gap_by_evGW₀_in_eV": 4.86}, "structure": {"cell": {"a": 6.242}, "sites": [["Sr", "4a", 0, 0, 0], ["Se", "4b", 0.5, 0.5, 0.5]], "relaxed_in": "r²SCAN+rVV10", "starting_structure": "a measured one from the Crystallography Open Database"}, "notes_on_the_results": {"notes": ["Band gap by evGW₀: 4.21 eV, indirect, from Γ to X. The least direct gap is 4.86 eV, at X.", "Between the two edge states r²SCAN gives a gap of 2.64 eV, one step of GW from it gives 4.01 and evGW₀ gives 4.21.", "One step keeps only the share Z of the correction, 0.79 at the top and 0.82 at the bottom, and iterating the levels restores part of the rest."], "on_the_method": {"caveats": ["The numerical error is about ±0.08 eV, its largest part from the first step's extrapolations."], "uncertainty_of_the_calculation": {"band gap": "0.08 eV"}}}, "run_times": {"this_calculation": ["Our DFT code, G₀W₀@r²SCAN quasiparticle energies with their ground state, 6 runs (2 atoms): from 4 s (2×2×2 k-mesh, 151 bands, 100 eV screening cutoff) to 10 min (2×2×2 k-mesh, 2,043 bands, 600 eV screening cutoff) on 4 vCPUs (Intel Xeon), summing to 15 min.", "Our DFT code, r²SCAN+rVV10 single point with band energies (2 atoms, 5×5×5 k-mesh, bands at 3 k-points): 2 s on 4 vCPUs (Intel Xeon)."]}}